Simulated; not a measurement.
{"what": "The passage of one Zn atom through monolayer 1H-WSe₂ with O in place of one Se of the upper face.", "series": ["Metals through monolayer 1H-WSe₂ with O in place of one Se of the upper face (the metal changes)", "Zn through openings in monolayer 1H-WSe₂ (the opening changes)", "Zn through sheets with O in place of one chalcogen of the upper face (the sheet changes)"], "method": "Plane-wave PAW DFT in our DFT code, with a smooth cutoff about 540 eV, Gaussian smearing of 0.01 eV, a dipole correction and a search for lower electronic states at each minimum and top. Structures, and every value that names no other method, are from r²SCAN+rVV10 on Γ alone, at its own lattice constant. The values of HSE06+rVV10, rev-vdW-DF2, RPBE are single points at those structures, and not their own minima or saddles. HSE06's rVV10 has our DFT code's own fitted damping. RPBE has no dispersion. Each value under energies includes the change that r²SCAN+rVV10 gave on a Γ-centred 3×3 k-mesh. The periodic cell is neutral, with one guest, and the sheet free-standing, with no substrate, metal film or field. Energies are static, with no zero-point or thermal terms, and with collinear spin and no spin–orbit coupling.", "search": "The learned potential PET-MAD-S 1.6 proposed the structures: it dropped the atom on up to ten spots of each face (or of one, where they're alike) and put it at 16 random places in the sheet, all within 2.5 Å of the defect's middle, and relaxed 14 ways through, of which 3 had their minima relaxed in DFT. The minima and tops given here were then relaxed in r²SCAN+rVV10, with every atom free and the cell fixed, the tops by a climbing elastic band. The atom was also dropped into the widest channel in r²SCAN+rVV10 itself. The path is the lowest over all those hops, which may be joined through copies by symmetry. Hops that looked far lower than the highest weren't climbed. No path was tried on which the atom stays behind in place of one of the sheet's, so a lower route may exist.", "lab_check": "The barriers are unchecked, as we found no measured one for a metal's passage through a known opening. Against related measurements, mostly on supported sheets or bulk crystals, r²SCAN+rVV10 missed two of our marks. Taking a top under the free atom's energy plus 0.3 eV as passable, it gave 4 of 5 reported outcomes (3 of them inferred with DFT's help), but not the only one that was blocked, Au at bilayer silica. For K on graphene it gave a binding 46% (0.46 eV) stronger, and a height just over 7% lower, than those on graphite, against marks of 25% and 7%. It met our marks on 6 bond lengths in graphene's holes (1.2% off on average; 4 are EXAFS fits of N-doped carbon powders) and on adatoms' sites and magnetism (5 of 6 right, but not Co's site).", "known_errors": "The search can miss a lower path or minimum. A second one, with other random starts and twice the effort, moved 5 of 58 random cases' barriers by over 0.1 eV: one down by 0.4 eV (53%), and four up by 8 to 14%. Another learned potential led DFT to a barrier over 0.1 eV lower in 2 of 27 (by 4 to 5%), and to such a deeper minimum in 1 of 28 (by 7% of its binding). Cells about twice as large moved 10 barriers by 0.05 eV on average (1.5% of their mean, but 45% of the smallest), and their binding energies by up to 7%, though the cases that depend most on the k-mesh weren't among them. In 4 cases VASP, on the same structures, differed by up to 0.02 eV in the barrier (at most 8%) and up to 0.13 eV in the binding energy (29% of that one).", "definitions": "A minimum counts if the guest has pulled none of the sheet's atoms from its place and lies within 3.3 Å of the defect's axis, or else only where no other was found. A landing is the lowest such one that an atom dropped from that side relaxed into, which can lie within the sheet, or at which the proposed paths stopped at over 2.2 Å from the middle on that side, if the way from there has the same top. A barrier is the path's top over that landing, so it leaves out the energy to get away again afterwards. The binding energy is the free atom's and the empty sheet's, less that of the deepest minimum that counts, which needn't lie on the path. A height is over the sheet's middle plane, as that lies about the atom. The solid metal is hcp Zn.", "empty_sheet": {"cell": "W27Se53O1", "unstrained_lattice_constant_A": 3.299, "faces_are_alike": false, "widest_straight_channel_radius_to_the_nuclei_A": 1.84, "cell_moment_muB": {"r²SCAN+rVV10": 0.0, "HSE06+rVV10": 0.0, "rev-vdW-DF2": 0.0, "RPBE": 0.0}, "highest_filled_and_lowest_empty_level_from_the_upper_vacuum_eV": {"r²SCAN+rVV10": [-5.39, -3.72], "HSE06+rVV10": [-5.61, -3.57]}, "about": "This is the lowest form that was found from starts near the plain cut. One whose atoms have hopped to other sites could be lower.", "largest_move_as_the_opening_relaxed_A": 0.24}, "free_atom_moment_muB": {"r²SCAN+rVV10": 0.0, "HSE06+rVV10": 0.0, "rev-vdW-DF2": 0.0, "RPBE": 0.0}, "energies": {"barrier_from_above_eV": {"r²SCAN+rVV10": 4.09, "HSE06+rVV10": 4.12, "rev-vdW-DF2": 4.56, "RPBE": 4.79}, "barrier_from_below_eV": {"r²SCAN+rVV10": 3.88, "HSE06+rVV10": 3.95, "rev-vdW-DF2": 4.43, "RPBE": 4.89}, "binding_energy_eV": {"r²SCAN+rVV10": 0.39, "HSE06+rVV10": 0.38, "rev-vdW-DF2": 0.27, "RPBE": -0.22}, "top_over_the_free_atom_eV": {"r²SCAN+rVV10": 3.7, "HSE06+rVV10": 3.74, "rev-vdW-DF2": 4.29, "RPBE": 5.01}, "deepest_minimum_over_the_solid_metal_eV": {"r²SCAN+rVV10": 1.3}, "top_over_the_solid_metal_eV": {"r²SCAN+rVV10": 5.39}, "deepest_minimum_over_an_adatom_on_the_perfect_sheet_eV": {"r²SCAN+rVV10": -0.2, "HSE06+rVV10": -0.16, "rev-vdW-DF2": -0.12, "RPBE": 0.09}, "top_over_an_adatom_on_the_perfect_sheet_eV": {"r²SCAN+rVV10": 3.88, "HSE06+rVV10": 3.95, "rev-vdW-DF2": 4.44, "RPBE": 4.89}}, "agreement": {"barrier_from_above": "The 4 functionals span 0.70 eV (17% of r²SCAN+rVV10's value), and agree on the sign.", "binding_energy": "The 4 functionals span 0.61 eV (156% of r²SCAN+rVV10's value), and differ in sign.", "top_over_the_free_atom": "The 4 functionals span 1.31 eV (35% of r²SCAN+rVV10's value), and agree on the sign."}, "rates": {"about": "log₁₀ of the passages a second of an atom at the upper landing, by Arrhenius's law with an assumed, and not calculated, attempt frequency of 10¹³ per second. It leaves out getting away on the far side, and the atom's leaving by easier ways.", "at_100_C": {"r²SCAN+rVV10": -42.2, "HSE06+rVV10": -42.6, "rev-vdW-DF2": -48.6, "RPBE": -51.7, "spread_in_decades": 9.5}, "at_400_C": {"r²SCAN+rVV10": -17.6, "HSE06+rVV10": -17.8, "rev-vdW-DF2": -21.1, "RPBE": -22.9, "spread_in_decades": 5.2}}, "landing_from_above": {"height_A": 3.52, "nearest_neighbours_A": {"O": [2.42]}, "guest_hirshfeld_moment_muB": 0.0, "guest_bader_charge_e": 0.15, "largest_move_of_a_sheet_atom_A": 0.01, "cell_moment_muB": {"r²SCAN+rVV10": 0.0, "HSE06+rVV10": 0.0, "rev-vdW-DF2": 0.0, "RPBE": 0.0}, "highest_filled_and_lowest_empty_level_from_the_upper_vacuum_eV": {"r²SCAN+rVV10": [-5.42, -3.79], "HSE06+rVV10": [-5.58, -3.63]}}, "landing_from_below": {"height_A": -4.56, "nearest_neighbours_A": {"Se": [3.44, 3.44, 3.51]}, "guest_hirshfeld_moment_muB": 0.0, "guest_bader_charge_e": 0.05, "largest_move_of_a_sheet_atom_A": 0.01, "cell_moment_muB": {"r²SCAN+rVV10": 0.0, "HSE06+rVV10": 0.0, "rev-vdW-DF2": 0.0, "RPBE": 0.0}, "highest_filled_and_lowest_empty_level_from_the_upper_vacuum_eV": {"r²SCAN+rVV10": [-5.39, -3.72], "HSE06+rVV10": [-5.61, -3.58]}}, "top_of_the_path": {"height_A": -0.46, "nearest_neighbours_A": {"Se": [2.31, 2.36, 2.42], "W": [2.49, 2.51, 2.68]}, "guest_hirshfeld_moment_muB": 0.0, "guest_bader_charge_e": 0.42, "sheet_bonds_opened": ["Se–W from 2.55 to 3.54 Å", "Se–W from 2.53 to 4.21 Å"], "sheet_bonds_made": ["Se–W from 4.05 to 2.71 Å", "Se–W from 4.08 to 2.69 Å"], "largest_move_of_a_sheet_atom_A": 1.38, "cell_moment_muB": {"r²SCAN+rVV10": 0.0, "HSE06+rVV10": 0.0, "rev-vdW-DF2": 0.0, "RPBE": 0.0}, "highest_filled_and_lowest_empty_level_from_the_upper_vacuum_eV": {"r²SCAN+rVV10": [-4.76, -4.41], "HSE06+rVV10": [-4.99, -4.3]}, "energy_of_bending_the_sheet_alone_eV": 5.37}, "path": {"about": "From above to below, in r²SCAN+rVV10, without the finer mesh. Energies count from the landing from above, and the images' include the smearing's entropy.", "steps": [{"minimum_eV": 0.0, "height_A": 3.52, "nearest_neighbours_A": {"O": [2.42]}}, {"hop": "climbed", "top_eV": 4.04, "images_height_A": [3.52, 2.19, 1.91, 0.62, -0.46, -0.94, -1.94, -2.89, -4.56], "images_eV": [0.0, 2.48, 3.54, 3.96, 4.04, 4.0, 2.8, 2.2, 0.21], "images_cell_moment_muB": [0, 0, 0, 0, 0, 0, 0, 0, 0]}, {"minimum_eV": 0.21, "height_A": -4.56, "nearest_neighbours_A": {"Se": [3.44, 3.44, 3.51]}}], "crosses_this_far_from_the_axis_A": 3.1, "higher_paths_tops_eV": [4.51, 4.51]}, "structures": {"about": "Cartesian positions in Å, from r²SCAN+rVV10, of the guest and of 24 of the sheet's atoms about its way.", "cell": [[14.846, 8.572, 0.0], [-14.846, 8.572, 0.0], [0.0, 0.0, 17.0]], "empty": ["W 3.28 -1.89 -0.03", "W 1.55 0.89 -0.09", "Se 3.20 0.01 1.63", "Se 3.30 0.01 -1.69", "W -1.55 0.89 -0.09", "O 0.00 0.00 0.94", "Se 0.00 0.00 -1.90", "Se -1.61 2.77 1.63", "Se -1.66 2.85 -1.69", "Se 1.61 2.77 1.63", "Se 1.66 2.85 -1.69", "W -1.63 -4.74 0.01", "Se 0.00 -5.70 1.68", "Se 0.00 -5.72 -1.65", "W -3.28 -1.89 -0.03", "Se -1.59 -2.78 1.63", "Se -1.64 -2.86 -1.69", "W 1.63 -4.74 0.01", "W 0.00 -1.79 -0.09", "Se 1.59 -2.78 1.63", "Se 1.64 -2.86 -1.69", "Se -4.91 -2.84 1.67", "Se -3.20 0.01 1.63", "Se -3.30 0.01 -1.69"], "landing_from_above": ["Zn 0.00 0.00 3.37", "W 3.28 -1.89 -0.02", "W 1.55 0.90 -0.10", "Se 3.20 0.01 1.63", "Se 3.30 0.01 -1.69", "W -1.55 0.90 -0.10", "O 0.00 0.00 0.95", "Se 0.00 0.00 -1.90", "Se -1.61 2.76 1.63", "Se -1.66 2.85 -1.69", "Se 1.61 2.77 1.63", "Se 1.66 2.85 -1.69", "W -1.63 -4.74 0.00", "Se 0.00 -5.70 1.68", "Se 0.00 -5.72 -1.65", "W -3.28 -1.89 -0.02", "Se -1.59 -2.77 1.63", "Se -1.64 -2.86 -1.69", "W 1.63 -4.74 0.00", "W 0.00 -1.79 -0.10", "Se 1.59 -2.77 1.63", "Se 1.64 -2.86 -1.69", "Se -4.91 -2.84 1.67", "Se -3.20 0.01 1.63", "Se -3.30 0.01 -1.69"], "landing_from_below": ["Zn 0.00 -2.20 -4.64", "W 3.28 -1.89 -0.03", "W 1.55 0.89 -0.10", "Se 3.20 0.01 1.63", "Se 3.30 0.02 -1.69", "W -1.55 0.89 -0.10", "O 0.00 0.00 0.93", "Se 0.00 0.01 -1.91", "Se -1.61 2.77 1.63", "Se -1.66 2.85 -1.69", "Se 1.61 2.77 1.63", "Se 1.66 2.85 -1.69", "W -1.63 -4.74 0.00", "Se 0.00 -5.70 1.68", "Se 0.00 -5.72 -1.66", "W -3.28 -1.89 -0.03", "Se -1.59 -2.77 1.62", "Se -1.64 -2.86 -1.70", "W 1.63 -4.74 0.00", "W 0.00 -1.79 -0.11", "Se 1.59 -2.77 1.62", "Se 1.64 -2.86 -1.70", "Se -4.91 -2.84 1.67", "Se -3.20 0.01 1.63", "Se -3.30 0.02 -1.69"], "top_of_the_path": ["Zn -0.18 -3.11 -0.60", "W 3.55 -2.11 0.05", "W 1.50 1.40 -0.09", "Se 3.05 -0.03 1.61", "Se 3.14 -0.04 -1.58", "W -1.60 1.00 -0.08", "O 0.07 0.30 0.97", "Se 0.00 0.16 -1.89", "Se -1.62 2.84 1.64", "Se -1.67 2.93 -1.68", "Se 1.59 3.01 1.76", "Se 1.66 3.12 -1.80", "W -1.82 -4.92 -0.12", "Se -0.07 -5.73 1.59", "Se -0.02 -5.83 -1.72", "W -3.40 -1.88 -0.15", "Se -1.57 -2.80 1.35", "Se -2.00 -3.02 -2.01", "W 1.73 -4.92 -0.04", "W 1.17 -1.06 -0.06", "Se 1.72 -2.93 1.64", "Se 1.88 -2.96 -1.73", "Se -4.90 -2.87 1.63", "Se -3.19 -0.04 1.59", "Se -3.29 0.06 -1.73"]}, "run_times": ["relaxation with r²SCAN+rVV10 in our DFT code (3 atoms): 8 s on 8 vCPUs (AMD EPYC).", "starting structures, relaxed by the learned potential PET-MAD-S 1.6 (81 atoms): 41 s on 4 vCPUs (AMD EPYC).", "r²SCAN+rVV10 relaxations in our DFT code, with searches for lower electronic states, 14 runs (81 to 82 atoms): 166 to 672 s each on 16 vCPUs (AMD EPYC, AMD EPYC 9755, Intel Xeon).", "a search for resting places and paths, by the learned potential PET-MAD-S 1.6 (82 atoms): 1,350 s on 8 vCPUs (AMD EPYC).", "r²SCAN+rVV10 climbing elastic band in our DFT code, with a search for lower electronic states at its top, 3 runs (82 atoms): 1,603 to 10,260 s each on 16 vCPUs (AMD EPYC, Intel Xeon).", "single points in our DFT code, with searches for lower electronic states, by r²SCAN+rVV10, rev-vdW-DF2, RPBE, 5 runs (1 to 82 atoms): 28 to 1,965 s each on 16 vCPUs (AMD EPYC, Intel Xeon).", "HSE06+rVV10 single point in our DFT code, started from r²SCAN+rVV10's, with searches for lower electronic states, 3 runs (82 atoms): 51 to 148 s each on one H100.", "single points in our DFT code, with searches for lower electronic states, by r²SCAN+rVV10 (81 atoms): 899 s on 16 vCPUs (AMD EPYC 9755).", "HSE06+rVV10 single point in our DFT code, started from r²SCAN+rVV10's, with searches for lower electronic states, 2 runs (1 to 81 atoms): 15 to 51 s each on one H200.", "r²SCAN+rVV10 relaxation of the solid metal in our DFT code (2 atoms): 17 s on 8 vCPUs (AMD EPYC)."]}